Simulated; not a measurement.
{"formula": "Pt2IrTe6", "space_group": "P-31m", "property": "one free layer's structure and bands, and the energy to peel it off the crystal", "method": {"name": "r²SCAN+rVV10", "program": "dft", "known_error": "In our tests its exfoliation energies lay within the wide scatter of measurements for three crystals and 35% under the one measurement for a fourth, and of gapless layers only graphene has been compared, whose work function it put 0.3 eV too low."}, "notes": ["Energies are for each Å² that the layer has in the crystal.", "The layer's values leave out spin–orbit coupling.", "The shortest contact between the crystal's layers is Te–Te.", "The layer was relaxed with about 14 Å of vacuum between its images, keeping its symmetry, and wasn't tested for distortions or unstable vibrations. Its cell is converged to about 0.3% by its stress, with any steps made between relaxations in fixed cells.", "The space group and the ground state are the bulk crystal's, as are the sizes of the errors in the later notes, though their warnings about the method hold for the layer too."], "values": {"exfoliation_energy_meV_per_Å2": 39.0, "exfoliation_energy_meV_per_atom": 182, "layer_band_gap_eV": 0.0, "layer_states_at_fermi_level_per_eV_per_atom": 0.37, "layer_work_function_eV": 5.1, "layer_magnetic_order": "none", "layer_thickness_between_outermost_nuclei_Å": 2.89, "layer_strain_when_freed_percent": -3.1, "layer_spacing_in_the_crystal_Å": 5.3, "shortest_contact_between_layers_Å": 3.46}, "structure": {"free_layer": {"layer_group_in_its_standard_setting": "p-31m", "cell": {"a": 6.742, "b": 6.742, "gamma": 120.0}, "columns": ["element", "x", "y", "height_Å"], "atoms": [["Pt", 0.3333, 0.6667, 0.0], ["Pt", 0.6667, 0.3333, 0.0], ["Ir", 0.0, 0.0, 0.0], ["Te", 0.0, 0.3308, -1.446], ["Te", 0.3308, 0.0, -1.446], ["Te", 0.6692, 0.6692, -1.446], ["Te", 0.0, 0.6692, 1.446], ["Te", 0.3308, 0.3308, 1.446], ["Te", 0.6692, 0.0, 1.446]], "relaxed_in": "r²SCAN+rVV10"}, "bulk_crystal": {"cell": {"a": 6.959, "c": 5.299}, "sites": [["Pt", "2c", "1/3", "2/3", 0], ["Ir", "1a", 0, 0, 0], ["Te", "6k", 0.3285, 0, 0.2544]], "relaxed_in": "r²SCAN+rVV10", "starting_structure": "a guess, made by putting other elements into another crystal's structure, and relaxing or resizing it with learned potentials"}}, "ground_state": {"method": "r²SCAN+rVV10", "program": "dft", "energy_above_hull_meV_per_atom": 0, "magnetic_order": "none"}, "run_times": {"this_property": ["r²SCAN+rVV10 single point, 9 runs (9 atoms): from 7 s (64 k-points, spin-polarised, cell with vacuum) to 36 s (832 k-points) on 16 vCPUs (AMD EPYC), summing to 2.7 min.", "r²SCAN+rVV10 single point, 2 runs (9 atoms, cell with vacuum): 18 s (81 k-points) and 19 s (64 k-points) on 4 vCPUs (AMD EPYC).", "r²SCAN+rVV10 relaxation in a fixed cell, 5 runs (9 atoms, 64 k-points, cell with vacuum): from 9 s (4 steps) to 15 s (5 steps) on 16 vCPUs (AMD EPYC), summing to 58 s.", "r²SCAN+rVV10 single point with band energies (9 atoms, 81 k-points, bands at 54 k-points, cell with vacuum): 15 s on 16 vCPUs (AMD EPYC).", "Together these used 65 vCPU-minutes."]}}